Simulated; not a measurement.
{"formula": "Cu2Sc2Ge4O13", "space_group": "P2_1/m", "property": "magnetic ground state among collinear orders", "method": {"name": "r²SCAN", "program": "dft", "known_error": "On insulators without a U in our tests, it told rightly whether a magnet has a net moment or is an antiferromagnet in 124 of 135, missed measured ordered moments by 0.4 μB on average, and gave an order to 9 of 22 that really have none. Its competing phases and elements may have used one too. Put on one zero, their energies agreed within 0.13 meV per atom in nine of ten, but about one magnetic run in fifty ended in another state."}, "notes": ["The moments are spins alone, and a site's is that within a sphere whose radius is about 0.4 of its atom's shortest bond.", "A label such as O6 counts that element's sites, in the structure's order."], "caution": "Some of these results are doubtful; see the notes after them.", "values": {"magnetic_order": "antiferromagnetic", "kind_of_order_is_decided_in_this_method": true, "net_moment_μB_per_formula_unit": 0.0, "site_moments_μB": {"Cu": [0.68, -0.68], "O6": [0.05, -0.05], "O9": [0.06, -0.06]}, "list_of_orders": [{"order": "spins opposed in all of the Cu–Cu pairs at 3.00 Å, all at 4.32 Å, none at 4.91 Å and none at 9.38 Å", "energy_meV_per_magnetic_atom": -19.0}, {"order": "the ground state's order (spins opposed in all of the Cu–Cu pairs at 3.00 Å, all at 4.32 Å, none at 4.91 Å and all at 9.38 Å)", "energy_meV_per_magnetic_atom": -19.0}, {"order": "spins opposed in all of the Cu–Cu pairs at 3.00 Å, all at 4.32 Å, all at 4.91 Å and all at 9.38 Å", "energy_meV_per_magnetic_atom": -18.7}, {"order": "spins opposed in all of the Cu–Cu pairs at 3.00 Å, all at 4.32 Å, all at 4.91 Å and none at 9.38 Å", "energy_meV_per_magnetic_atom": -18.7}, {"order": "parallel spins", "energy_meV_per_magnetic_atom": 0}]}, "structure": {"cell": {"a": 4.909, "b": 8.733, "c": 12.343, "beta": 95.83}, "sites": [["Cu", "4f", 0.0473, 0.0028, 0.1233], ["Sc", "4f", 0.0472, 0.5607, 0.3723], ["Ge", "2e", 0.3997, 0.25, 0.4856], ["Ge", "2e", 0.5048, 0.25, 0.7682], ["Ge", "2e", 0.6052, 0.25, 0.0071], ["Ge", "2e", 0.6698, 0.25, 0.2473], ["O", "2e", 0.209, 0.25, 0.6773], ["O", "2e", 0.3595, 0.25, 0.894], ["O", "2e", 0.44, 0.25, 0.1269], ["O", "2e", 0.4513, 0.25, 0.3475], ["O", "2e", 0.7111, 0.25, 0.5671], ["O", "4f", 0.1271, 0.585, 0.7495], ["O", "4f", 0.1944, 0.5848, 0.9958], ["O", "4f", 0.21, 0.0821, 0.4959], ["O", "4f", 0.2894, 0.5871, 0.2403]], "relaxed_in": "r²SCAN", "starting_structure": "a measured one from the Crystallography Open Database"}, "ground_state": {"method": "r²SCAN", "program": "dft", "energy_above_hull_meV_per_atom": 16}, "notes_on_the_results": {"notes": ["By their coarse meshes of k-points, the list's energies can be several meV off.", "Spins are opposed in all of the Cu–Cu pairs at 3.03 Å and in all at 4.32 Å. The spins form alternating (012) layers, 2.5 Å apart.", "This is the lowest state found from 18 collinear starts. The list's distances and energies, per Cu, are from rougher runs with fewer k-points, on the structure relaxed from parallel spins. With the two compared states relaxed and with the full k-points, this state lies 22 meV per Cu below parallel spins. The list leaves out further states, from −16.9 up.", "Without a U, the gap in r²SCAN of a compound with moments on an open d shell can be several times too narrow."]}}